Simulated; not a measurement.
{"formula": "Sr4PbTe5", "space_group": "I4/mmm", "property": "refractive index and optical absorption", "method": {"name": "r²SCAN with spin–orbit coupling, by independent particles, with the shift that would give HSE06's gap without the coupling, and without excitons, local fields or phonons", "program": "dft", "known_error": "In our tests it missed 15 measured gaps of compounds of Tl, Pb or Bi by 0.4 eV on average, mostly too low, and eight refractive indices were 4% too high."}, "notes": ["Each transition is smeared by 0.1 eV, which limits how well an onset is placed.", "The remaining notes are on the crystal's structure and ground state.", "Without spin–orbit coupling, the gap in r²SCAN+rVV10 of a compound of Pb, Bi or Po can be far wider than the real one, as it is in PbTe and Bi₂Te₃.", "With spin–orbit coupling a gap in r²SCAN+rVV10 is usually too narrow, so it needn't be nearer the real one than the gap without."], "caution": "Some of these results are doubtful; see the notes after them.", "values": {"refractive_index_at_long_wavelengths": 2.9, "electronic_permittivity": 8.42, "refractive_index_at_589_nm": 3.04, "refractive_index_at_589_nm_by_polarisation": {"across c": 3.25, "along c": 3.06}, "birefringence_at_long_wavelengths": 0.386, "birefringence_at_589_nm": 0.184, "abbe_number": null, "onset_of_direct_absorption_at_1_per_μm_eV": 1.17, "onset_above_band_gap_eV": 0.0, "onset_of_direct_absorption_at_10_per_μm_eV": 1.75, "direct_absorption_at_589_nm_per_μm": 39, "efficiency_of_an_ideal_solar_cell_0.5_μm_thick_by_direct_absorption_percent": 33.2}, "structure": {"cell": {"a": 4.688, "c": 33.226}, "sites": [["Sr", "4e", 0, 0, 0.1998], ["Sr", "4e", 0, 0, 0.4008], ["Pb", "2a", 0, 0, 0], ["Te", "2b", 0, 0, 0.5], ["Te", "4e", 0, 0, 0.0989], ["Te", "4e", 0, 0, 0.3002]], "relaxed_in": "r²SCAN+rVV10", "starting_structure": "a calculated one from the Alexandria database"}, "ground_state": {"method": "r²SCAN+rVV10", "program": "dft", "energy_above_hull_meV_per_atom": 7, "magnetic_order": "none"}, "notes_on_the_results": {"notes": ["Every transition is moved up by 0.16 eV, which without the coupling would make the least direct gap 1.86 eV, as in HSE06. The coupling narrows r²SCAN's least direct gap by 0.70 eV, to 1.01 eV, which the shift makes 1.17 eV. It narrows r²SCAN's band gap by 0.70 eV, and the same change turns the 1.86 eV in HSE06 into 1.17 eV.", "The absorption at 589 nm is rough: near that height above the edge, a sum on this k-mesh without the coupling is up to 20% off the converged absorption. The absorption that is given below without the coupling is the converged one.", "Some polarisation reaches 1 per μm at 1.17 eV, and at 2.04 eV all of them do, a spread of 0.88 eV. By axis, it is first reached at 1.17 eV across c and 2.04 eV along c.", "Up to 8 eV, the mean ε₂, smoothed by 0.1 eV, has peaks of 9.1 at 2.1 eV, 9.2 at 4.0 eV and 7.4 at 5.9 eV.", "Light of 589 nm lies above the direct gap, so the index there is the real part of a complex one, which we haven't tested and which can change fast with the wavelength. The mean index doesn't rise from 656 nm to 486, where it is 3.56 and 2.38, so it has no Abbe number.", "Sunlight (AM1.5G) offers 41.6 mA/cm² above the band gap of 1.17 eV, of which a film 500 nm thick on a mirror, with no reflection at its front, absorbs 41.3. With only the radiative loss of a perfect absorber with that gap, a film's efficiency would be 33.2%.", "Without the coupling, by the same functional and shift, absorption would reach 1 per μm at 1.88 eV, which is 0.02 eV above its band gap of 1.86 eV; the spread between polarisations would be 1.19 eV; at 589 nm the absorption would be 4.7 per μm and the index 3.71; a film's efficiency would be 24.7%."]}, "run_times": {"this_property": ["r²SCAN single point, 2 runs (10 atoms): 8 s (25 k-points) and 13 s (128 k-points) on 4 vCPUs (Intel Xeon).", "r²SCAN single point with band energies, 2 runs (10 atoms, 25 k-points): 16 s (bands at 24 k-points) and 23 s (bands at 50 k-points) on 4 vCPUs (Intel Xeon).", "HSE06 single point with band energies (10 atoms, 25 k-points, bands at 6 k-points): 9 s on 16 vCPUs (AMD EPYC).", "r²SCAN+SOC single point with band energies (10 atoms, 25 k-points, with a search for the band edges over many further k-points): 6 s on 16 vCPUs (AMD EPYC).", "r²SCAN+SOC single point with independent-particle optics (10 atoms, 49 k-points, 3,136-point k-mesh for the optics, 298 bands): 13 min on 16 vCPUs (Intel Xeon).", "r²SCAN single point with independent-particle optics (10 atoms, 49 k-points, 3,136-point k-mesh for the optics, 149 bands): 70 s on 16 vCPUs (Intel Xeon).", "r²SCAN single point with independent-particle optics (10 atoms, 49 k-points, 149 bands, k·p interpolation between the k-points): 68 s on 4 vCPUs (Intel Xeon).", "Together these used 4.0 vCPU-hours."]}}